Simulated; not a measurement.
{"title": "A matched pair for the selective deposition of W: W(CO)₆, with SiMe₃(NMe₂) as the inhibitor, on TiN(100) and on Al₂O₃", "precursor": "W(CO)₆ [hexacarbonyltungsten]", "inhibitor": "SiMe₃(NMe₂) [(dimethylamino)trimethylsilane]", "co-reactant": "H₂ [hydrogen]", "series": ["Selective deposition: each precursor, after SiMe₃(NMe₂) [(dimethylamino)trimethylsilane], on two surfaces. The first is bare TiN(100), and the second is amorphous Al₂O₃ with 7.2 OH per nm²"], "method": "Plane-wave PAW DFT, on periodic slabs. Learned potentials quenched any glass and proposed the poses and paths, and r²SCAN+rVV10 refined the lowest, so it gives the structures, bond lengths and charges. The other functionals' energies are single points on those structures, with hybrids only where the slab has a gap. A lower pose or path may exist, and only a few sorts of first reaction were searched. On a layer those were up to three sorts at what is left of the surface, and one attack on the inhibitor.", "known_errors": "Such calculations failed our test of whether they predict a measured selectivity. A kinetic rule, which we fixed beforehand, turned their energies into a call of growth on one surface, on the other, or with no selectivity. It was right for 22 of 50 published cases (44%), where always saying “no selectivity” is right for 25. Of the 25 selective cases it got 6 and had 3 backwards, and it called 9 of the other 25 selective. Where all the functionals agreed it was right for 19 of 38. On 24 further cases it got 11, as does that same guess. This tests the slabs, the energies and that rule together, and says nothing of any one energy's accuracy. The simpler comparisons of rates that are given here weren't tested themselves, and neither they nor the methods' agreement should be read as a forecast of whether or where a film grows. Each surface is one small, ideal patch, which is taken to stay as it is. A rate is that of the most reactive site that was found, however scarce, so a face with few such sites can seem as reactive as one with many. Steps, grain boundaries, dirt, later reactions, the precursor's decomposition in the gas and the growth of nuclei are left out, so a ratio of first steps' rates isn't a film's selectivity. This method's transition states missed our check against measurements: r²SCAN+rVV10 put 18 of 19, mostly of small molecules on silicon and metals, lower against the gas than experiments do, and was off by 0.38 eV on average (76% of their mean size, or 3.7 decades in a rate at 250 °C), and rev-vdW-DF2 by 0.30 eV (59%). A second check judged r²SCAN+rVV10's mean errors by pass marks that we fixed beforehand. Its measurements are mostly of small molecules, and its desorptions mostly of weakly bound ones, near 200 K. The 55 free-energy barriers to desorption from metals were 22% off, mostly too high, which passes, but is no better than guessing one value for all (rev-vdW-DF2 was 30% off, mostly too low, and misses). Without Au and Ag r²SCAN+rVV10's error is 32%, which would miss. The 31 on bare oxides and graphite were 18% off, which passes (rev-vdW-DF2 was 29% off, and misses). The 20 prefactors of desorption were 1.5 decades off, mostly too high, which only just passes, but is no better than guessing one value for all. The 16 free-energy barriers to a first reaction on metals were 26% off, mostly too low, which misses (rev-vdW-DF2 was 26% off, mostly too low, and misses). The 14 free-energy barriers to a layer's decomposition on metals were 51% off, mostly too high, which misses, and is no better than guessing one value for all (rev-vdW-DF2 was 50% off, and misses). The worst was four times too high, in a perfect layer that left its fragments no free site, and 3 more layers gave no value. The 10 chances that a precursor reacts at a collision were 4.2 decades off, too high in 8, which misses, and is no better than guessing one value for all (rev-vdW-DF2 was 4.0 decades off, too high in 8, and misses). About half of those references are our estimates from the dose that saturates a face, whereas the calculation is for its best site. The 12 chances that H₂ or CH₄ reacts at a collision with a metal were 1.6 decades off, too high in 12, which passes (rev-vdW-DF2 was 1.0 decades off, too high in 10, and passes). The 43 full layers' densities were 27% off, which misses. On metals the outcome was right for 42 of 43 molecules that react on heating, and 18 of 27 that leave whole, which misses. Another 5 of its slowest cases hadn't ended. No rate was checked for a precursor of Mo, Ru or Hf, on a native oxide, or for any precursor on a layer. The Al₂O₃ slab isn't in its lowest form. The values here count from the slab as it was prepared, unless they say otherwise.", "definitions": "Energies are electronic ones, in eV, with no zero-point term. A binding energy, a top and a reaction energy count from the surface and the molecule apart, and are negative where they lie lower. A reaction's top is its highest saddle, or what stands in for one, and its products may lie higher still. Its barrier is that top above the whole molecule's bound state, as it's given. No barrier was searched between that state and the gas or a path's start, so the desorption barrier is taken as the binding's size. A reaction's values are those of the site where its path was followed, and its product may lie lower at another. A table of the fastest reaction's rates takes each method's own fastest at each temperature. But on a layer each reaction's way in from the gas was followed too, and gives the top where it's the harder step. A layer's loss counts from the intact layer, with any co-reactant apart. It's that of one of the better-held molecules, so a weaker one may go sooner, and the last ones later. A method that has no value for it is given r²SCAN+rVV10's in the fates. Those and the uptakes are a freshly dosed layer's, before any co-reactant. A star marks what is bound to the surface, and ·H a molecule or ligand that has taken up a hydrogen.", "rates": {"about": "Rates are by transition-state theory, from each named method's energies on r²SCAN+rVV10's structures, with a value for each temperature. The spread is the range of the methods' logarithms. rev-vdW-DF2 and optB88-vdW are close kin, so their agreement shows little. Gases are ideal, with their translation, rigid rotation, symmetry number and spin. Calculated vibrations are r²SCAN+rVV10's harmonic ones, of the whole molecule and of the surface's light atoms that it engages. A small imaginary one counts as real, and any under 50 cm⁻¹ is raised to that. Estimated vibrations come from a rule of ours, which turns a gas's rigid motions into soft vibrations and is fitted to calculated ones, so their prefactors are only typical ones. On 919 calculated states, most of them outside that fit, it misses the free energy's thermal part by 12% on average (about 13-fold in a rate at 280 °C), and by far more with bulky ligands, so it's shifted to match a like calculated state where there is one. For a bulky precursor that is bonded or reacting on an insulator's layer, that shift instead comes from fits of ours to how tightly its structure is held, made on about 4,000 calculated states. With each face left out in turn, they miss those states' thermal part by 5% on average (about threefold in a rate at 250 °C). They're less sure in the most crowded states, and at a top that is no saddle. Every site is taken to cover 0.2 nm², to match the calculated one, to ignore its neighbours and to trap each molecule that strikes it while it's empty. Desorption follows from that by detailed balance. “At once” marks a constant over kT/h, about 10¹³ s⁻¹, where this theory fails and no spread is given. A reaction's rate is how fast an unreacted site is converted for good, if that were its only reaction. A product can fall back until its by-product leaves, or until a further step uses it up, which is assumed to take a second. Only the time that a site spends unreacted is counted, so a rate can exceed that step's. A layer's group that leaves as a molecule counts as lost only once it's in the gas. An H atom that splits off an arriving molecule on a metal is assumed not to return. The rate includes the wait for a molecule, so it can't exceed the collisions, and methods that all reach that limit may still differ on the barrier. Tunnelling, other conformers and a weakly bound molecule's free gliding are left out, so the spread isn't the whole error. These are single steps on an ideal face, and not rates of growth.", "celsius": [150, 250, 350], "pressures_Pa": {"precursor": 10, "inhibitor": 100, "co-reactant": 100}}, "surfaces": {"TiN(100)": {"is": "bare TiN(100)", "work_function_eV": {"r²SCAN+rVV10": 2.79}}, "Al₂O₃": {"is": "amorphous Al₂O₃ with 7.2 OH per nm²", "note": "This is one patch of 1.1 nm² of one glass, whose sites differ from each other and from other patches'.", "slab's_band_edges_from_the_vacuum_eV": {"r²SCAN+rVV10": {"highest_filled": -6.72, "lowest_empty": -2.14}, "HSE06-D3(BJ)": {"highest_filled": -7.6, "lowest_empty": -1.92}}}}, "precursor_on_the_clean_surfaces": {"TiN(100)": {"cell": "1.16 nm², 104 atoms before the gas, 3×3 k-points and 540 eV", "whole_molecule": {"held_by": "2 bonds between its C and the face's Ti and 4 bonds between its O and the face's Ti", "shortest_distances_Å": {"its C to the face's Ti": 2.12, "its O to the face's Ti": 2.1}, "its_most_stretched_bond": "W–C, by 9%", "bader_charge_of_the_bound_molecule_e": -1.32, "binding_energy_eV": {"r²SCAN+rVV10": -1.7, "rev-vdW-DF2": -1.13, "optB88-vdW": -1.37, "spread": "0.57 eV (34%)"}, "vibrations": "calculated", "desorption": {"log10_prefactor_per_second_at_250_C": 19.4, "log10_rate_constant_per_second": {"r²SCAN+rVV10": [-0.4, 3.4, 6.0], "rev-vdW-DF2": [6.4, 8.9, 10.6], "optB88-vdW": [3.6, 6.7, 8.7], "spread": [6.8, 5.5, 4.6]}}}, "fastest_reaction_by_r²SCAN+rVV10_at_250_C": {"equation": "W(CO)₆ → W(CO)₅* + CO*", "doubts": ["Some of these results are doubtful; see the notes after them."], "sort": "scission of its W–CO bond", "lengths_at_its_top_Å": {"W–C, parting": 2.5}, "bader_charge_of_the_gas's_atoms_at_its_end_e": -1.61, "barrier_eV": {"r²SCAN+rVV10": 0.56, "rev-vdW-DF2": 0.53, "optB88-vdW": 0.51, "spread": "0.05 eV (9%)"}, "top_eV": {"r²SCAN+rVV10": -1.14, "rev-vdW-DF2": -0.61, "optB88-vdW": -0.86, "spread": "0.53 eV (46%)"}, "reaction_energy_eV": {"r²SCAN+rVV10": -2.57, "rev-vdW-DF2": -1.87, "optB88-vdW": -2.18, "spread": "0.70 eV (27%)"}, "vibrations": "calculated", "log10_prefactor_per_second_at_250_C": 13.7, "notes_on_the_results": {"doubts": ["Its reaction energy is that of a lower form of the product, to which no way was calculated."]}}, "log10_rate_of_the_fastest_reaction_per_site_per_second": {"r²SCAN+rVV10": [4.1, 4.1, 4.0], "rev-vdW-DF2": [4.1, 2.2, -0.7], "optB88-vdW": [4.1, 4.0, 1.8], "spread": [0.0, 1.9, 4.7]}}, "Al₂O₃": {"cell": "1.11 nm², 111 atoms before the gas, 1×1 k-points and 540 eV", "doubts": ["Some of these results are doubtful; see the notes after them."], "whole_molecule": {"held_by": "1 hydrogen bond between its O and the face's H", "shortest_distances_Å": {"its O to the face's H": 2.07}, "bader_charge_of_the_bound_molecule_e": -0.04, "binding_energy_eV": {"r²SCAN+rVV10": -0.81, "rev-vdW-DF2": -0.61, "optB88-vdW": -0.86, "HSE06-D3(BJ)": -0.91, "ωB97M-V": -0.86, "spread": "0.30 eV (37%)"}, "vibrations": "calculated", "desorption": {"log10_prefactor_per_second_at_250_C": 17.3, "log10_rate_constant_per_second": {"r²SCAN+rVV10": [9.0, 10.6, 11.7], "rev-vdW-DF2": [11.4, 12.5, "at once"], "optB88-vdW": [8.4, 10.1, 11.3], "HSE06-D3(BJ)": [7.8, 9.7, 10.9], "ωB97M-V": [8.4, 10.2, 11.3], "spread": [3.6, 2.8, null]}}}, "fastest_reaction_by_r²SCAN+rVV10_at_250_C": {"equation": "W(CO)₆ → W(CO)₅* + CO", "sort": "loss of its CO to the gas", "lengths_at_its_top_Å": {"W–C, parting": 2.64, "W–O, forming": 2.59}, "barrier_eV": {"r²SCAN+rVV10": 1.35, "rev-vdW-DF2": 1.3, "optB88-vdW": 1.25, "HSE06-D3(BJ)": 1.38, "ωB97M-V": 1.44, "spread": "0.19 eV (14%)"}, "top_eV": {"r²SCAN+rVV10": 0.53, "rev-vdW-DF2": 0.69, "optB88-vdW": 0.39, "HSE06-D3(BJ)": 0.47, "ωB97M-V": 0.58, "spread": "0.30 eV (57%)"}, "reaction_energy_with_the_by_product_in_the_gas_eV": {"r²SCAN+rVV10": 0.13, "rev-vdW-DF2": 0.28, "optB88-vdW": 0.06, "HSE06-D3(BJ)": -0.04, "ωB97M-V": 0.02, "spread": "0.32 eV (246%)"}, "desorption_barrier_of_the_by_product_eV": {"r²SCAN+rVV10": 0.25, "rev-vdW-DF2": 0.18, "optB88-vdW": 0.27, "HSE06-D3(BJ)": 0.22, "ωB97M-V": 0.21, "spread": "0.09 eV (36%)"}, "vibrations": "calculated", "log10_prefactor_per_second_at_250_C": 12.9}, "log10_rate_of_the_fastest_reaction_per_site_per_second": {"r²SCAN+rVV10": [-7.8, -6.4, -5.5], "rev-vdW-DF2": [-9.6, -7.9, -6.7], "optB88-vdW": [-6.1, -5.1, -4.3], "HSE06-D3(BJ)": [-7.0, -5.8, -4.9], "ωB97M-V": [-8.4, -6.9, -5.9], "spread": [3.5, 2.8, 2.4]}, "notes_on_the_results": {"doubts": ["One of the face's protons moved to, or well towards, another atom under the bound molecule. The binding includes that, and no barrier to it was searched for."]}}}, "inhibitor_on_the_clean_surfaces": {"TiN(100)": {"cell": "1.16 nm², 104 atoms before the gas, 3×3 k-points and 510 eV", "whole_molecule": {"held_by": "1 bond between its N and the face's Ti", "shortest_distances_Å": {"its N to the face's Ti": 2.53}, "its_most_stretched_bond": "Si–N, by 3%", "bader_charge_of_the_bound_molecule_e": -0.07, "binding_energy_eV": {"r²SCAN+rVV10": -1.21, "rev-vdW-DF2": -0.98, "optB88-vdW": -1.16, "spread": "0.23 eV (19%)"}, "vibrations": "calculated", "desorption": {"log10_prefactor_per_second_at_250_C": 19.3, "log10_rate_constant_per_second": {"r²SCAN+rVV10": [6.1, 8.7, 10.4], "rev-vdW-DF2": [8.9, 10.9, 12.2], "optB88-vdW": [6.8, 9.2, 10.8], "spread": [2.8, 2.2, 1.8]}}}, "fastest_reaction_by_r²SCAN+rVV10_at_250_C": {"equation": "SiMe₃(NMe₂) → C₅H₁₄NSi* + H*, by C–H scission, on the face's metal atoms", "doubts": ["Some of these results are doubtful; see the notes after them."], "sort": "scission of one of its C–H bonds on the face's metal atoms", "lengths_at_its_top_Å": {"C–H, parting": 1.67}, "bader_charge_of_the_gas's_atoms_at_its_end_e": -1.1, "barrier_eV": {"r²SCAN+rVV10": 1.55, "rev-vdW-DF2": 1.55, "optB88-vdW": 1.56, "spread": "0.01 eV (1%)"}, "top_eV": {"r²SCAN+rVV10": 0.33, "rev-vdW-DF2": 0.57, "optB88-vdW": 0.41, "spread": "0.24 eV (73%)"}, "vibrations": "calculated", "log10_prefactor_per_second_at_250_C": 12.3, "notes_on_the_results": {"doubts": ["By r²SCAN+rVV10 at 250 °C its H could return within a second, so its rate holds only if that H is carried off."]}}, "log10_rate_of_the_fastest_reaction_per_site_per_second": {"r²SCAN+rVV10": [-4.5, -4.0], "rev-vdW-DF2": [-7.8, -6.7, -5.9], "optB88-vdW": [-5.9, -4.6]}, "other_reactions": [{"equation": "SiMe₃(NMe₂) → C₅H₁₄NSi* + H*, by C–H scission, with the H going to the face's N", "r²SCAN+rVV10": {"top_eV": -0.11}, "notes_on_the_results": {"doubts": ["At 250 °C its product mostly falls back."]}}, {"equation": "SiMe₃(NMe₂) → SiMe₃* + NMe₂*", "r²SCAN+rVV10": {"top_eV": 0.04}, "notes_on_the_results": {"doubts": ["At 250 °C its product mostly falls back."]}}]}, "Al₂O₃": {"cell": "1.11 nm², 111 atoms before the gas, 1×1 k-points and 540 eV", "whole_molecule": {"held_by": "1 bond between its N and the face's Al", "shortest_distances_Å": {"its N to the face's Al": 2.11}, "its_most_stretched_bond": "Si–N, by 6%", "bader_charge_of_the_bound_molecule_e": 0.01, "binding_energy_eV": {"r²SCAN+rVV10": -1.18, "rev-vdW-DF2": -1.04, "optB88-vdW": -1.27, "HSE06-D3(BJ)": -1.15, "ωB97M-V": -1.3, "spread": "0.26 eV (22%)"}, "vibrations": "calculated", "desorption": {"log10_prefactor_per_second_at_250_C": 20.1, "log10_rate_constant_per_second": {"r²SCAN+rVV10": [7.9, 10.2, 11.8], "rev-vdW-DF2": [9.6, 11.6, 12.9], "optB88-vdW": [6.8, 9.4, 11.1], "HSE06-D3(BJ)": [8.2, 10.5, 12.0], "ωB97M-V": [6.4, 9.1, 10.8], "spread": [3.2, 2.5, 2.1]}}}, "fastest_reaction_by_r²SCAN+rVV10_at_250_C": {"equation": "O–H* + SiMe₃(NMe₂) → O–SiMe₃* + HNMe₂", "doubts": ["Some of these results are doubtful; see the notes after them."], "sort": "exchange of its NMe₂ with the face's O–H", "lengths_at_its_top_Å": {"O–H, parting": 1.99, "H–N, forming": 1.04, "Si–O, forming": 2.71}, "barrier_eV": {"r²SCAN+rVV10": 0.79, "rev-vdW-DF2": 0.74, "optB88-vdW": 0.76, "HSE06-D3(BJ)": 0.78, "ωB97M-V": 0.87, "spread": "0.13 eV (16%)"}, "top_eV": {"r²SCAN+rVV10": -0.39, "rev-vdW-DF2": -0.3, "optB88-vdW": -0.51, "HSE06-D3(BJ)": -0.37, "ωB97M-V": -0.43, "spread": "0.21 eV (54%)"}, "reaction_energy_with_the_by_product_in_the_gas_eV": {"r²SCAN+rVV10": -1.04, "rev-vdW-DF2": -0.95, "optB88-vdW": -1.1, "HSE06-D3(BJ)": -1.12, "ωB97M-V": -1.07, "spread": "0.17 eV (16%)"}, "desorption_barrier_of_the_by_product_eV": {"r²SCAN+rVV10": 0.86, "rev-vdW-DF2": 0.82, "optB88-vdW": 0.94, "HSE06-D3(BJ)": 0.86, "ωB97M-V": 0.81, "spread": "0.13 eV (15%)"}, "vibrations": "calculated", "log10_prefactor_per_second_at_250_C": 13.1, "notes_on_the_results": {"doubts": ["Its saddle is very loose, or another motion's."]}}, "log10_rate_of_the_fastest_reaction_per_site_per_second": {"r²SCAN+rVV10": [1.1, 0.5, 0.1], "rev-vdW-DF2": [0.0, -0.4, -0.6], "optB88-vdW": [2.5, 1.6, 1.1], "HSE06-D3(BJ)": [0.8, 0.3, -0.1], "ωB97M-V": [1.5, 0.9, 0.4], "spread": [2.5, 2.0, 1.7]}, "other_reactions": [{"equation": "SiMe₃(NMe₂) → SiMe₃* + NMe₂*", "r²SCAN+rVV10": {"top_eV": 0.2}, "notes_on_the_results": {"doubts": ["At 250 °C its product mostly falls back."]}}]}}, "inhibitor_layers": {"TiN(100)": {"form": "a layer of SiC₅H₁₄N from SiMe₃(NMe₂), held by C–Ti and N–Ti bonds (SiMe₃(NMe₂) → SiC₅H₁₄N* + ½ H₂)", "doubts": ["Some of these results are doubtful; see the notes after them."], "molecules_in_the_cell": 4, "molecules_per_nm2": 2.2, "height_Å": 5.5, "bonds_to_the_face": {"C–Ti": {"for_each_molecule": 1.0, "mean_Å": 2.22}, "N–Ti": {"for_each_molecule": 1.0, "mean_Å": 2.41}}, "share_of_the_face_hidden_from_above": 0.92, "widest_opening_from_above_Å": 1.5, "widest_opening_with_one_missing_Å": 5.3, "energy_of_adding_the_first_eV": {"r²SCAN+rVV10": -0.99, "rev-vdW-DF2": -0.67, "optB88-vdW": -0.88, "spread": "0.32 eV (32%)"}, "notes_on_the_results": {"doubts": ["By r²SCAN+rVV10 this form wouldn't be taken up in 100 s at 100 Pa and then stay for a second, between 100 and 300 °C, so the layer may not form.", "The program warned of the cell with 1 molecule (density in vacuum).", "The program warned of the cell with 2 molecules (density in vacuum).", "The program warned of the cell with 3 molecules (density in vacuum).", "The program warned of the cell with 4 molecules (density in vacuum).", "The program warned of the cell with 5 molecules (density in vacuum).", "The program warned of the layer with a hole (density in vacuum)."]}}, "Al₂O₃": {"form": "a layer of SiC₃H₉ from SiMe₃(NMe₂), held by Si–O bonds, in place of some of the face's H (SiMe₃(NMe₂) + H* → SiC₃H₉* + C₂H₇N)", "molecules_in_the_cell": 3, "molecules_per_nm2": 2.7, "height_Å": 3.8, "bonds_to_the_face": {"Si–O": {"for_each_molecule": 1.0, "mean_Å": 1.63}}, "share_of_the_face_hidden_from_above": 0.8, "widest_opening_from_above_Å": 3.7, "widest_opening_with_one_missing_Å": 4.5, "face's_protons_left_in_the_cell": {"O–H": 5}, "energy_of_adding_the_first_eV": {"r²SCAN+rVV10": -1.11, "rev-vdW-DF2": -0.98, "optB88-vdW": -1.13, "HSE06-D3(BJ)": -1.21, "ωB97M-V": -1.12, "spread": "0.23 eV (21%)"}, "loss_by_heat": {"equation": "C₃H₉OSi* + H* → C₃H₁₀OSi", "top_eV": {"r²SCAN+rVV10": 0.56, "rev-vdW-DF2": 0.49, "optB88-vdW": 0.5, "HSE06-D3(BJ)": 0.61, "ωB97M-V": 0.6, "spread": "0.12 eV (21%)"}, "note": "In r²SCAN+rVV10 its top is crossed far faster than this, and the rate is set by the escape of what leaves.", "reaction_energy_with_the_by_product_adsorbed_eV": {"r²SCAN+rVV10": 0.43, "rev-vdW-DF2": 0.39, "optB88-vdW": 0.38, "HSE06-D3(BJ)": 0.45, "ωB97M-V": 0.38, "spread": "0.07 eV (16%)"}, "reaction_energy_with_the_by_product_in_the_gas_eV": {"r²SCAN+rVV10": 1.61, "rev-vdW-DF2": 1.56, "optB88-vdW": 1.82, "HSE06-D3(BJ)": 1.65, "ωB97M-V": 1.65, "spread": "0.26 eV (16%)"}, "vibrations": "calculated", "log10_rate_per_molecule_per_second": {"r²SCAN+rVV10": [0.8, 4.3, 6.6], "rev-vdW-DF2": [1.3, 4.7, 7.0], "optB88-vdW": [-1.7, 2.3, 5.0], "HSE06-D3(BJ)": [0.3, 3.9, 6.3], "ωB97M-V": [0.2, 3.8, 6.3], "spread": [3.0, 2.4, 2.0]}}, "loss_by_H₂": {"equation": "C₃H₉OSi* + H₂ → C₃H₁₀OSi + H*", "top_eV": {"r²SCAN+rVV10": 1.91, "rev-vdW-DF2": 1.88, "optB88-vdW": 1.98, "HSE06-D3(BJ)": 1.87, "ωB97M-V": 2.05, "spread": "0.18 eV (9%)"}, "reaction_energy_with_the_by_product_in_the_gas_eV": {"r²SCAN+rVV10": 2.01, "rev-vdW-DF2": 1.84, "optB88-vdW": 2.13, "HSE06-D3(BJ)": 1.99, "ωB97M-V": 2.03, "spread": "0.29 eV (14%)"}, "vibrations": "calculated", "log10_rate_per_molecule_per_second": {"r²SCAN+rVV10": [-19.6, -15.1, -12.1], "rev-vdW-DF2": [-19.2, -14.9, -11.9], "optB88-vdW": [-20.4, -15.8, -12.7], "HSE06-D3(BJ)": [-19.1, -14.8, -11.8], "ωB97M-V": [-21.3, -16.5, -13.3], "spread": [2.2, 1.7, 1.5]}}}}, "precursor_on_a_full_layer": {"TiN(100)": "It wasn't calculated, since this layer isn't shown to stay at any of these temperatures, by any of the methods.", "Al₂O₃": {"note": "These take the layer as given, though r²SCAN+rVV10 doesn't show it to stay at 150 or 250 or 350 °C.", "cell": "1.11 nm², with 147 atoms in the slab and its layer, 1×1 k-points and a cutoff of 540 eV", "doubts": ["Some of these results are doubtful; see the notes after them."], "not_searched": ["No attack on the inhibitor was searched, since none of the usual sorts suits it and this precursor."], "whole_molecule": {"held_by": "hydrogen bonding of its O to the face's H", "shortest_distances_Å": {"its O to the face's H": 2.21}, "height_of_its_W_above_the_undisturbed_layer's_highest_heavy_atom_Å": 1.4, "bader_charge_of_the_bound_molecule_e": -0.03, "binding_energy_eV": {"r²SCAN+rVV10": -0.63, "rev-vdW-DF2": -0.54, "optB88-vdW": -0.83, "HSE06-D3(BJ)": -0.73, "ωB97M-V": -0.69, "spread": "0.29 eV (46%)"}, "vibrations": "estimated", "desorption": {"log10_prefactor_per_second_at_250_C": 16.5, "log10_rate_constant_per_second": {"r²SCAN+rVV10": [10.3, 11.5, 12.3], "rev-vdW-DF2": [11.4, 12.4, 13.1], "optB88-vdW": [7.9, 9.6, 10.7], "HSE06-D3(BJ)": [9.1, 10.6, 11.5], "ωB97M-V": [9.7, 11.0, 11.9], "spread": [3.5, 2.8, 2.4]}}}, "fastest_reaction_by_r²SCAN+rVV10_at_250_C": {"equation": "W(CO)₆ → W(CO)₅* + CO", "doubts": ["Some of these results are doubtful; see the notes after them."], "sort": "loss of its CO to the gas", "lengths_at_its_top_Å": {"W–C, parting": 2.73, "W–O, forming": 2.62}, "barrier_eV": {"r²SCAN+rVV10": 2.87, "rev-vdW-DF2": 3.16, "optB88-vdW": 2.97, "HSE06-D3(BJ)": 3.15, "ωB97M-V": 2.8, "spread": "0.36 eV (13%)"}, "top_eV": {"r²SCAN+rVV10": 2.24, "rev-vdW-DF2": 2.62, "optB88-vdW": 2.13, "HSE06-D3(BJ)": 2.42, "ωB97M-V": 2.12, "spread": "0.50 eV (22%)"}, "reaction_energy_with_the_by_product_in_the_gas_eV": {"r²SCAN+rVV10": 1.35, "rev-vdW-DF2": 1.65, "optB88-vdW": 1.22, "HSE06-D3(BJ)": 1.31, "ωB97M-V": 1.01, "spread": "0.64 eV (47%)"}, "desorption_barrier_of_the_by_product_eV": "The products lie under 0.1 eV higher apart than where the path ended, which may be a strained state.", "vibrations": "estimated", "log10_prefactor_per_second_at_250_C": 9.7, "notes_on_the_results": {"doubts": ["Other bonds changed too, or an inhibitor was pushed up, and the energies include that."]}}, "log10_rate_of_the_fastest_reaction_per_site_per_second": {"r²SCAN+rVV10": [-30.7, -25.5, -21.8], "rev-vdW-DF2": [-35.3, -29.2, -24.9], "optB88-vdW": [-29.5, -24.4, -21.0], "HSE06-D3(BJ)": [-32.8, -27.2, -23.3], "ωB97M-V": [-29.2, -24.3, -20.8], "spread": [6.1, 4.9, 4.1]}, "notes_on_the_results": {"doubts": ["D3's coefficients for W switch near these structures, by a step of about 0.12 eV for each such atom, so HSE06-D3(BJ)'s values are less sure."]}}}, "precursor_on_a_layer_with_one_molecule_missing": {"TiN(100)": "It wasn't calculated, since this layer isn't shown to stay at any of these temperatures, by any of the methods.", "Al₂O₃": {"note": "These take the layer as given, though r²SCAN+rVV10 doesn't show it to stay at 150 or 250 or 350 °C.", "cell": "1.11 nm², with 135 atoms in the slab and its layer, 1×1 k-points and a cutoff of 540 eV", "not_searched": ["No attack on the inhibitor was searched, since none of the usual sorts suits it and this precursor."], "whole_molecule": {"held_by": "hydrogen bonding of its O to the face's H", "shortest_distances_Å": {"its O to the face's H": 2.27}, "height_of_its_W_above_the_undisturbed_layer's_highest_heavy_atom_Å": 0.0, "bader_charge_of_the_bound_molecule_e": -0.04, "binding_energy_eV": {"r²SCAN+rVV10": -0.7, "rev-vdW-DF2": -0.5, "optB88-vdW": -0.86, "HSE06-D3(BJ)": -0.77, "ωB97M-V": -0.77, "spread": "0.36 eV (51%)"}, "vibrations": "estimated", "desorption": {"log10_prefactor_per_second_at_250_C": 16.5, "log10_rate_constant_per_second": {"r²SCAN+rVV10": [9.5, 10.9, 11.8], "rev-vdW-DF2": [11.9, 12.8, "at once"], "optB88-vdW": [7.6, 9.3, 10.5], "HSE06-D3(BJ)": [8.6, 10.2, 11.2], "ωB97M-V": [8.8, 10.3, 11.3], "spread": [4.3, 3.5, null]}}}, "fastest_reaction_by_r²SCAN+rVV10_at_250_C": {"equation": "W(CO)₆ → W(CO)₅* + CO", "sort": "loss of its CO to the gas", "lengths_at_its_top_Å": {"W–C, parting": 2.69, "W–O, forming": 2.7}, "barrier_eV": {"r²SCAN+rVV10": 1.46, "rev-vdW-DF2": 1.47, "optB88-vdW": 1.4, "HSE06-D3(BJ)": 1.55, "ωB97M-V": 1.48, "spread": "0.15 eV (10%)"}, "top_eV": {"r²SCAN+rVV10": 0.76, "rev-vdW-DF2": 0.97, "optB88-vdW": 0.54, "HSE06-D3(BJ)": 0.77, "ωB97M-V": 0.72, "spread": "0.43 eV (57%)"}, "reaction_energy_with_the_by_product_in_the_gas_eV": {"r²SCAN+rVV10": 0.11, "rev-vdW-DF2": 0.31, "optB88-vdW": -0.04, "HSE06-D3(BJ)": 0.07, "ωB97M-V": -0.05, "spread": "0.36 eV (327%)"}, "desorption_barrier_of_the_by_product_eV": {"r²SCAN+rVV10": 0.25, "rev-vdW-DF2": 0.23, "optB88-vdW": 0.34, "HSE06-D3(BJ)": 0.28, "ωB97M-V": 0.27, "spread": "0.11 eV (44%)"}, "vibrations": "calculated and estimated", "log10_prefactor_per_second_at_250_C": 11.2}, "log10_rate_of_the_fastest_reaction_per_site_per_second": {"r²SCAN+rVV10": [-11.3, -9.5, -8.2], "rev-vdW-DF2": [-13.9, -11.5, -9.9], "optB88-vdW": [-8.8, -7.4, -6.4], "HSE06-D3(BJ)": [-11.5, -9.6, -8.3], "ωB97M-V": [-10.9, -9.1, -7.9], "spread": [5.1, 4.1, 3.5]}}}, "comparison": {"about": "These are calculated steps on ideal slabs, and no forecast of whether or where a film grows, even where the methods agree. A rule that we built on such steps called 22 of 50 published cases of selective deposition rightly (44%), where always saying “no selectivity” gets 25. What follows comes from the same states as the rates above. The precursor's uptake is how often an empty site gains it for at least a second. Where the bound molecule stays that long, every collision is assumed to count, less any that a calculated saddle before that state turns back. Otherwise it's the collisions times the chance of its likeliest reaction that leaves its central atom there. It has a range where a product can fall back or carry that atom off, or where the whole molecule, if it ignored its neighbours, would fill most sites but leaves within a second, as the further step that uses that state up takes a second or no time. Where r²SCAN+rVV10 has a by-product leave within that second, its calculated exit is the further step, and gives no range. By our own criterion the inhibitor stays where a lone molecule takes the layer's form within 100 s at 100 Pa, and then can't return to the gas within a second. A form that loses an H to a metal, or an acidic one to a bare metallic nitride's N or a metal's adsorbed O (whose hop to the metal is assumed), stays instead unless it's over 0.2 eV uphill in free energy, with that H adsorbed or gone as H₂ at 0.1 Pa, and always where we lack the H's energy. The layer is then taken to be complete, unless heat removes one of its molecules, or takes one over the top of a scission on a metal (other than a β hydrogen's), within a second, which may only thin it, and the precursor then has no rate. Nor has it where a form that wouldn't last crosses such a top, or loses one of two fragments other than H, sooner than it returns to the gas. Otherwise, where no form stays the surface is taken to be clean, though a few molecules may still break there, and where only another form does, whose layer wasn't calculated, the precursor has no rate. A layer is full by our own cut-off on what a further molecule gains, and a missing molecule's site is as it was before the inhibitor came. Further bonds, cross-links and reactions of a molecule's leftover ligands are left out, and only a few sorts of loss were searched. A form that has given off a by-product is assumed not to return, though on a hydroxylated oxide it might, by taking a neighbouring OH's proton.", "the_inhibitor's_fate": {"TiN(100)": {"r²SCAN+rVV10": ["reacts too slowly to stay", "reacts too slowly to stay", "reacts too slowly to stay"], "rev-vdW-DF2": ["reacts too slowly to stay", "reacts too slowly to stay", "reacts too slowly to stay"], "optB88-vdW": ["reacts too slowly to stay", "reacts too slowly to stay", "reacts too slowly to stay"]}, "Al₂O₃": {"r²SCAN+rVV10": ["thins or decomposes", "thins or decomposes", "thins or decomposes"], "rev-vdW-DF2": ["thins or decomposes", "thins or decomposes", "thins or decomposes"], "optB88-vdW": ["stays", "thins or decomposes", "thins or decomposes"], "HSE06-D3(BJ)": ["thins or decomposes", "thins or decomposes", "thins or decomposes"], "ωB97M-V": ["thins or decomposes", "thins or decomposes", "thins or decomposes"]}}, "log10_of_the_precursor's_uptake_on_TiN(100)_over_that_on_Al₂O₃": {"without the inhibitor": {"r²SCAN+rVV10": [11.9, 10.5, 9.5], "rev-vdW-DF2": [13.7, "10.1 to 11.5", "6.0 to 9.6"], "optB88-vdW": [10.2, 9.1, "6.1 to 8.3"], "spread": [3.5, 2.4, 3.5]}}, "at_250_C": {"the inhibitor": "By r²SCAN+rVV10, on TiN(100) the inhibitor reacts too slowly to stay, and on Al₂O₃ it thins or decomposes. On TiN(100) the inhibitor would react in about 10^4.5 s, so a longer dose or a slightly lower barrier would leave some of it. On Al₂O₃ heat removes a better-held molecule of the layer in about 10^-4 s (C₃H₉OSi* + H* → C₃H₁₀OSi, +1.6 eV). What that leaves can differ from the calculated gap.", "without the inhibitor": "By r²SCAN+rVV10, on TiN(100) the precursor is taken up by reacting (W(CO)₆ → W(CO)₅* + CO*), at about 10^4 s⁻¹. On Al₂O₃ the precursor is taken up by reacting (W(CO)₆ → W(CO)₅* + CO), at about 10^-6 s⁻¹. Its calculated uptake is at least tenfold faster on TiN(100) by all 3 methods."}}, "run_times": {"about": "Measured hours of all the calculations that this pair draws on, most of which other records share. A card is a GPU.", "programs": ["dft", "dft", "PET-MAD-S 1.6.0", "simple-dftd3 1.7"], "r²SCAN+rVV10": {"core_hours": 992.88}, "rev-vdW-DF2": {"core_hours": 61.05}, "optB88-vdW": {"core_hours": 66.21}, "HSE06-D3(BJ)": {"core_hours": 20.8, "card_hours": 0.12}, "ωB97M-V": {"core_hours": 63.49, "card_hours": 0.2}, "searches, and other runs": {"core_hours": 454.32, "card_hours": 0.23}}}